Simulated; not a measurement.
{"formula": "SmDyEr2N4", "space_group": "P2/m", "property": "band gap", "method": {"name": "HSE06, without phonons or spin–orbit coupling", "program": "our DFT code", "known_error": "In our tests on six semiconductors with 4f electrons in the core, HSE06's gap was narrower than the measured one, mostly an edge of absorption, by 0.35 eV on average and by up to 0.6."}, "notes": ["Real 4f levels can lie within the gap, and absorb light below it.", "Coordinates of k are in the reciprocal axes of the conventional cell.", "The remaining notes are on the crystal's structure and ground state.", "Sm, Dy and Er are calculated as trivalent, with their 4f electrons held in the core, so those moments and levels are left out. Their PAW files are pslibrary's, regenerated with an added f projector that was set by agreement with VASP.", "Sm's empty 4f level may really lie below the conduction band, and narrow the gap."], "structure": {"cell": {"a": 5.996, "b": 3.461, "c": 5.998, "beta": 109.46}, "sites": [["Sm", "1a", 0, 0, 0], ["Dy", "1e", 0.5, 0.5, 0], ["Er", "1f", 0, 0.5, 0.5], ["Er", "1g", 0.5, 0, 0.5], ["N", "2m", 0.2514, 0, 0.7447], ["N", "2n", 0.2559, 0.5, 0.2578]], "relaxed_in": "r²SCAN", "starting_structure": "a calculated one from the Alexandria database"}, "values": {"band_gap_eV": 0.8, "gap_type": "direct", "valence_top_at": "Γ", "conduction_bottom_at": "Γ", "least_direct_gap_eV": 0.8}, "ground_state": {"method": "r²SCAN", "program": "our DFT code", "energy_above_hull_meV_per_atom": 17, "band_gap_eV": 0.32, "magnetic_order_without_4f_moments": "none"}, "notes_on_the_results": {"notes": ["The conduction bands are as low at the zone-boundary point k = (0.5, 0.5, −0.5), to within 0.01 eV."]}, "run_times": {"this_property": ["Our DFT code, HSE06 single point with band energies (8 atoms, 128 k-points, bands at 1 k-point): 2.4 min on 16 vCPUs (Intel Xeon)."]}}